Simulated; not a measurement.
{"formula": "Y4Mo2Si3C3", "space_group": "C2/c", "property": "band gap", "method": {"name": "HSE06, without phonons or spin–orbit coupling", "program": "dft", "known_error": "In our tests HSE06 closed several narrow gaps, of up to 0.3 eV, and an optical one of 0.75 eV. A zero can also be false where the real crystal has a lower symmetry."}, "structure": {"cell": {"a": 10.14, "b": 5.93, "c": 13.817, "beta": 104.4}, "sites": [["Y", "8f", 0.1184, 0.0752, 0.1059], ["Y", "8f", 0.2098, 0.0894, 0.3939], ["Mo", "8f", 0.0638, 0.4109, 0.9233], ["Si", "4e", 0, 0.8176, 0.25], ["Si", "8f", 0.1193, 0.4678, 0.2481], ["C", "4c", 0.25, 0.25, 0], ["C", "8f", 0.0749, 0.2753, 0.5]], "relaxed_in": "r²SCAN", "starting_structure": "a calculated one from the Open Quantum Materials Database"}, "values": {"band_gap_eV": 0.0}, "ground_state": {"method": "r²SCAN", "program": "dft", "energy_above_hull_meV_per_atom": 78, "band_gap_eV": 0.0, "magnetic_order": "none"}, "run_times": {"this_property": ["HSE06 single point with band energies (24 atoms, 36 k-points, bands at 10 k-points): 40 s on 16 vCPUs (Intel Xeon)."]}}